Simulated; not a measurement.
{"material": "amorphous Al₀.₈Zr₀.₂O₁.₆ on 4H-SiC", "family": "amorphous insulators on GaN and silicon carbide", "design": {"channel": "4H-SiC", "host": "Al", "guest": "Zr", "share": 0.2, "nitrogen": 0}, "what": "one periodic stack of amorphous Al₀.₈Zr₀.₂O₁.₆ and 4H-SiC(0001), with two interfaces", "formula": "Al32Zr8C120H24O76Si120", "method": "Quenched from the melt with the learned potential PET-MAD, and partly relaxed in r²SCAN with the channel's inner planes held. The barriers use this stack's line-up, HSE06 edges for the channel, and dielectric-dependent PBE0 edges for the vibrating glass. The channel is two mirrored halves, whose backs are capped with hydrogen and face each other across a gap.", "check_against_measurements": {"summary": "Barriers for holes were compared with 18 photoemission values from three groups, mostly of simple oxides on GaN. A change of insulator within one group's values was 0.63 eV off, against 1.03 eV for predicting no change, but among the metal oxides alone it was hardly better than predicting no change. Barriers for electrons failed the same check (1.6 eV off, no better than no change), and oxynitrides, the interface's own dipole and the other properties are unchecked.", "properties": {"barrier for holes": {"bar": "missed, with an error in a change of 0.63 eV, where 0.5 was allowed and predicting no change gives 1.03", "least_change_taken_as_resolved": "0.65 eV"}}, "failed": {"barrier for electrons": "an error in a change of 1.63 eV, against a bar of 0.50 and 1.60 for predicting no change"}}, "caveats": ["The hybrid's gaps of these glasses can miss those of real films by about 2 eV either way. Silica's is 9.9 eV against a measured 8.9 (Afanas'ev and Stesmans, 2000), and MgO's barriers on GaN are 2.3 eV for holes and 0.1 for electrons, against a measured 1.2 and 2.8 (Supardan and colleagues, 2019)."], "caution": "Some of these results are doubtful; see the notes after them.", "against_photoemission": "This very pair wasn't compared. In the check's Al₂O₃ on 4H-SiC, the insulator's conduction edge over the channel's valence edge is 0.82 eV below one group's measured value, and the barrier for holes is 0.71 eV above one group's measured value. This design may miss by another amount.", "quench_ps": 13.8, "barriers_ev": {"electrons": 1.129, "holes": 2.653}, "r2scan_gap_at_one_k_point_ev": 2.328, "largest_force_left_ev_angstrom": 0.074, "structure_from_learned_potential": {"lattice_angstrom": [[9.228, 5.328, 0.0], [-9.228, 5.328, 0.0], [0.0, 0.0, 43.693]], "sites_fractional": [["Si", 0.0028, 0.5024, 0.6276], ["Si", 0.1714, 0.845, 0.6273], ["Si", 0.9976, 1.0, 0.6279], ["Si", 0.1682, 0.3367, 0.629], ["Si", 0.3334, 0.6731, 0.6293], ["Si", 0.3411, 0.1714, 0.6289], ["Si", 0.5062, 0.5054, 0.6293], ["Si", 0.6692, 0.8384, 0.6275], ["Si", 0.5064, 0.0038, 0.6261], ["Si", 0.6679, 0.3333, 0.6256], ["Si", 0.8426, 0.6719, 0.6265], ["Si", 0.8367, 0.1738, 0.6268], ["C", 0.1676, 0.6724, 0.6142], ["C", 0.3399, 0.0059, 0.6129], ["C", 0.1697, 0.1684, 0.6154], ["C", 0.3364, 0.5051, 0.6153], ["C", 0.501, 0.8342, 0.6131], ["C", 0.5023, 0.338, 0.6132], ["C", 0.672, 0.6718, 0.6141], ["C", 0.835, 0.0052, 0.6132], ["C", 0.67, 0.1692, 0.6116], ["C", 0.8357, 0.5011, 0.6128], ["C", 0.0041, 0.8395, 0.6119], ["C", 0.004, 0.3376, 0.6128], ["Si", 0.1668, 0.6676, 0.5702], ["Si", 0.3343, 0.0012, 0.5696], ["Si", 0.1673, 0.1669, 0.5706], ["Si", 0.3339, 0.501, 0.5707], ["Si", 0.4998, 0.8329, 0.5697], ["Si", 0.4998, 0.334, 0.5698], ["Si", 0.6673, 0.6674, 0.5702], ["Si", 0.8336, 0.0008, 0.5697], ["Si", 0.6672, 0.1669, 0.5689], ["Si", 0.8338, 0.5001, 0.5695], ["Si", 0.0007, 0.8346, 0.5693], ["Si", 0.0007, 0.3341, 0.5696], ["C", 0.1667, 0.5, 0.5553], ["C", 0.3333, 0.8333, 0.5553], ["C", 0.1667, 1.0, 0.5553], ["C", 0.3333, 0.3333, 0.5553], ["C", 0.5, 0.6667, 0.5553], ["C", 0.5, 0.1667, 0.5553], ["C", 0.6667, 0.5, 0.5553], ["C", 0.8333, 0.8333, 0.5553], ["C", 0.6667, 1.0, 0.5553], ["C", 0.8333, 0.3333, 0.5553], ["C", 0.0, 0.6667, 0.5553], ["C", 0.0, 0.1667, 0.5553], ["Si", 0.1667, 0.5, 0.512], ["Si", 0.3333, 0.8333, 0.512], ["Si", 0.1667, 1.0, 0.512], ["Si", 0.3333, 0.3333, 0.512], ["Si", 0.5, 0.6667, 0.512], ["Si", 0.5, 0.1667, 0.512], ["Si", 0.6667, 0.5, 0.512], ["Si", 0.8333, 0.8333, 0.512], ["Si", 0.6667, 1.0, 0.512], ["Si", 0.8333, 0.3333, 0.512], ["Si", 0.0, 0.6667, 0.512], ["Si", 0.0, 0.1667, 0.512], ["C", 0.1667, 0.6667, 0.4975], ["C", 0.3333, 0.0, 0.4975], ["C", 0.1667, 0.1667, 0.4975], ["C", 0.3333, 0.5, 0.4975], ["C", 0.5, 0.8333, 0.4975], ["C", 0.5, 0.3333, 0.4975], ["C", 0.6667, 0.6667, 0.4975], ["C", 0.8333, 0.0, 0.4975], ["C", 0.6667, 0.1667, 0.4975], ["C", 0.8333, 0.5, 0.4975], ["C", 0.0, 0.8333, 0.4975], ["C", 0.0, 0.3333, 0.4975], ["Si", 0.1667, 0.6667, 0.4543], ["Si", 0.3333, 0.0, 0.4543], ["Si", 0.1667, 0.1667, 0.4543], ["Si", 0.3333, 0.5, 0.4543], ["Si", 0.5, 0.8333, 0.4543], ["Si", 0.5, 0.3333, 0.4543], ["Si", 0.6667, 0.6667, 0.4543], ["Si", 0.8333, 0.0, 0.4543], ["Si", 0.6667, 0.1667, 0.4543], ["Si", 0.8333, 0.5, 0.4543], ["Si", 0.0, 0.8333, 0.4543], ["Si", 0.0, 0.3333, 0.4543], ["C", 1.0, 0.5, 0.44], ["C", 0.1667, 0.8333, 0.44], ["C", 0.0, 0.0, 0.44], ["C", 0.1667, 0.3333, 0.44], ["C", 0.3333, 0.6667, 0.44], ["C", 0.3333, 0.1667, 0.44], ["C", 0.5, 0.5, 0.44], ["C", 0.6667, 0.8333, 0.44], ["C", 0.5, 1.0, 0.44], ["C", 0.6667, 0.3333, 0.44], ["C", 0.8333, 0.6667, 0.44], ["C", 0.8333, 0.1667, 0.44], ["Si", 1.0, 0.5, 0.3967], ["Si", 0.1667, 0.8333, 0.3967], ["Si", 0.0, 0.0, 0.3967], ["Si", 0.1667, 0.3333, 0.3967], ["Si", 0.3333, 0.6667, 0.3967], ["Si", 0.3333, 0.1667, 0.3967], ["Si", 0.5, 0.5, 0.3967], ["Si", 0.6667, 0.8333, 0.3967], ["Si", 0.5, 1.0, 0.3967], ["Si", 0.6667, 0.3333, 0.3967], ["Si", 0.8333, 0.6667, 0.3967], ["Si", 0.8333, 0.1667, 0.3967], ["C", 0.1667, 0.6667, 0.3823], ["C", 0.3333, 0.0, 0.3823], ["C", 0.1667, 0.1667, 0.3823], ["C", 0.3333, 0.5, 0.3823], ["C", 0.5, 0.8333, 0.3823], ["C", 0.5, 0.3333, 0.3823], ["C", 0.6667, 0.6667, 0.3823], ["C", 0.8333, 0.0, 0.3823], ["C", 0.6667, 0.1667, 0.3823], ["C", 0.8333, 0.5, 0.3823], ["C", 0.0, 0.8333, 0.3823], ["C", 0.0, 0.3333, 0.3823], ["H", 0.1667, 0.6667, 0.3578], ["H", 0.3333, 0.0, 0.3578], ["H", 0.1667, 0.1667, 0.3578], ["H", 0.3333, 0.5, 0.3578], ["H", 0.5, 0.8333, 0.3578], ["H", 0.5, 0.3333, 0.3578], ["H", 0.6667, 0.6667, 0.3578], ["H", 0.8333, 0.0, 0.3578], ["H", 0.6667, 0.1667, 0.3578], ["H", 0.8333, 0.5, 0.3578], ["H", 0.0, 0.8333, 0.3578], ["H", 0.0, 0.3333, 0.3578], ["Si", 0.9974, 0.4989, 0.9987], ["Si", 0.164, 0.8301, 1.0], ["Si", 0.0035, 0.9974, 0.9998], ["Si", 0.1612, 0.3286, 0.9972], ["Si", 0.329, 0.6651, 0.0011], ["Si", 0.331, 0.1638, 0.0007], ["Si", 0.4983, 0.502, 0.9975], ["Si", 0.6638, 0.8321, 0.9978], ["Si", 0.4965, 0.9986, 0.0011], ["Si", 0.6644, 0.3305, 0.9992], ["Si", 0.8326, 0.664, 0.998], ["Si", 0.8329, 0.1633, 0.998], ["C", 0.163, 0.6648, 0.0146], ["C", 0.3301, 0.9971, 0.0152], ["C", 0.1656, 0.166, 0.0142], ["C", 0.329, 0.4963, 0.0128], ["C", 0.4999, 0.8326, 0.014], ["C", 0.4978, 0.3338, 0.0133], ["C", 0.6662, 0.6675, 0.0125], ["C", 0.8331, 0.9967, 0.0125], ["C", 0.6667, 0.164, 0.0138], ["C", 0.8305, 0.4978, 0.0136], ["C", 0.9982, 0.8303, 0.014], ["C", 0.997, 0.3311, 0.0128], ["Si", 0.1656, 0.6662, 0.0577], ["Si", 0.3326, 0.9994, 0.058], ["Si", 0.1666, 0.1669, 0.0574], ["Si", 0.3322, 0.4985, 0.0568], ["Si", 0.5006, 0.8333, 0.0576], ["Si", 0.4997, 0.3339, 0.057], ["Si", 0.6667, 0.6671, 0.0567], ["Si", 0.833, 0.999, 0.0569], ["Si", 0.6673, 0.1666, 0.0573], ["Si", 0.8328, 0.4996, 0.057], ["Si", 0.9996, 0.8327, 0.0574], ["Si", 0.9993, 0.3329, 0.0567], ["C", 0.1667, 0.5, 0.0719], ["C", 0.3333, 0.8333, 0.0719], ["C", 0.1667, 1.0, 0.0719], ["C", 0.3333, 0.3333, 0.0719], ["C", 0.5, 0.6667, 0.0719], ["C", 0.5, 0.1667, 0.0719], ["C", 0.6667, 0.5, 0.0719], ["C", 0.8333, 0.8333, 0.0719], ["C", 0.6667, 1.0, 0.0719], ["C", 0.8333, 0.3333, 0.0719], ["C", 0.0, 0.6667, 0.0719], ["C", 0.0, 0.1667, 0.0719], ["Si", 0.1667, 0.5, 0.1153], ["Si", 0.3333, 0.8333, 0.1153], ["Si", 0.1667, 1.0, 0.1153], ["Si", 0.3333, 0.3333, 0.1153], ["Si", 0.5, 0.6667, 0.1153], ["Si", 0.5, 0.1667, 0.1153], ["Si", 0.6667, 0.5, 0.1153], ["Si", 0.8333, 0.8333, 0.1153], ["Si", 0.6667, 1.0, 0.1153], ["Si", 0.8333, 0.3333, 0.1153], ["Si", 0.0, 0.6667, 0.1153], ["Si", 0.0, 0.1667, 0.1153], ["C", 0.1667, 0.6667, 0.1297], ["C", 0.3333, 0.0, 0.1297], ["C", 0.1667, 0.1667, 0.1297], ["C", 0.3333, 0.5, 0.1297], ["C", 0.5, 0.8333, 0.1297], ["C", 0.5, 0.3333, 0.1297], ["C", 0.6667, 0.6667, 0.1297], ["C", 0.8333, 0.0, 0.1297], ["C", 0.6667, 0.1667, 0.1297], ["C", 0.8333, 0.5, 0.1297], ["C", 0.0, 0.8333, 0.1297], ["C", 0.0, 0.3333, 0.1297], ["Si", 0.1667, 0.6667, 0.1729], ["Si", 0.3333, 0.0, 0.1729], ["Si", 0.1667, 0.1667, 0.1729], ["Si", 0.3333, 0.5, 0.1729], ["Si", 0.5, 0.8333, 0.1729], ["Si", 0.5, 0.3333, 0.1729], ["Si", 0.6667, 0.6667, 0.1729], ["Si", 0.8333, 0.0, 0.1729], ["Si", 0.6667, 0.1667, 0.1729], ["Si", 0.8333, 0.5, 0.1729], ["Si", 0.0, 0.8333, 0.1729], ["Si", 0.0, 0.3333, 0.1729], ["C", 1.0, 0.5, 0.1872], ["C", 0.1667, 0.8333, 0.1872], ["C", 0.0, 0.0, 0.1872], ["C", 0.1667, 0.3333, 0.1872], ["C", 0.3333, 0.6667, 0.1872], ["C", 0.3333, 0.1667, 0.1872], ["C", 0.5, 0.5, 0.1872], ["C", 0.6667, 0.8333, 0.1872], ["C", 0.5, 1.0, 0.1872], ["C", 0.6667, 0.3333, 0.1872], ["C", 0.8333, 0.6667, 0.1872], ["C", 0.8333, 0.1667, 0.1872], ["Si", 1.0, 0.5, 0.2305], ["Si", 0.1667, 0.8333, 0.2305], ["Si", 0.0, 0.0, 0.2305], ["Si", 0.1667, 0.3333, 0.2305], ["Si", 0.3333, 0.6667, 0.2305], ["Si", 0.3333, 0.1667, 0.2305], ["Si", 0.5, 0.5, 0.2305], ["Si", 0.6667, 0.8333, 0.2305], ["Si", 0.5, 1.0, 0.2305], ["Si", 0.6667, 0.3333, 0.2305], ["Si", 0.8333, 0.6667, 0.2305], ["Si", 0.8333, 0.1667, 0.2305], ["C", 0.1667, 0.6667, 0.2449], ["C", 0.3333, 0.0, 0.2449], ["C", 0.1667, 0.1667, 0.2449], ["C", 0.3333, 0.5, 0.2449], ["C", 0.5, 0.8333, 0.2449], ["C", 0.5, 0.3333, 0.2449], ["C", 0.6667, 0.6667, 0.2449], ["C", 0.8333, 0.0, 0.2449], ["C", 0.6667, 0.1667, 0.2449], ["C", 0.8333, 0.5, 0.2449], ["C", 0.0, 0.8333, 0.2449], ["C", 0.0, 0.3333, 0.2449], ["H", 0.1667, 0.6667, 0.2694], ["H", 0.3333, 0.0, 0.2694], ["H", 0.1667, 0.1667, 0.2694], ["H", 0.3333, 0.5, 0.2694], ["H", 0.5, 0.8333, 0.2694], ["H", 0.5, 0.3333, 0.2694], ["H", 0.6667, 0.6667, 0.2694], ["H", 0.8333, 0.0, 0.2694], ["H", 0.6667, 0.1667, 0.2694], ["H", 0.8333, 0.5, 0.2694], ["H", 0.0, 0.8333, 0.2694], ["H", 0.0, 0.3333, 0.2694], ["Al", 0.3276, 0.0185, 0.6944], ["Zr", 0.8225, 0.0877, 0.7568], ["Zr", 0.4284, 0.3829, 0.7633], ["O", 0.614, 0.6027, 0.7531], ["Al", 0.7323, 0.0052, 0.9337], ["O", 0.7235, 0.8661, 0.7692], ["Zr", 0.5029, 0.1171, 0.7673], ["Al", 0.1682, 0.9859, 0.9383], ["Al", 0.506, 0.8517, 0.6906], ["O", 0.1378, 0.8722, 0.8467], ["O", 0.0282, 0.0051, 0.9618], ["O", 0.9437, 0.1291, 0.7148], ["O", 0.1505, 0.3362, 0.6661], ["O", 0.977, 0.3326, 0.7524], ["O", 0.4116, 0.0288, 0.8097], ["O", 0.4321, 0.6878, 0.91], ["Al", 0.8234, 0.9648, 0.692], ["O", 0.8642, 0.5633, 0.7604], ["O", 0.3474, 0.1582, 0.7542], ["O", 0.4855, 0.003, 0.9631], ["O", 0.8404, 0.7541, 0.859], ["O", 0.6657, 0.85, 0.6654], ["O", 0.3679, 0.1765, 0.6668], ["O", 0.5194, 0.1665, 0.7103], ["Zr", 0.5168, 0.7547, 0.7628], ["O", 0.5294, 0.3183, 0.7957], ["Al", 0.2014, 0.8618, 0.8845], ["O", 0.23, 0.5444, 0.8547], ["Al", 0.368, 0.5592, 0.88], ["O", 0.3609, 0.1945, 0.8538], ["O", 0.6648, 0.4746, 0.8509], ["O", 0.7197, 0.2282, 0.7656], ["O", 0.4993, 0.2212, 0.9069], ["Al", 0.0149, 0.8459, 0.6902], ["Al", 0.8663, 0.5349, 0.6895], ["O", 0.1613, 0.8334, 0.9618], ["Al", 0.4955, 0.168, 0.9455], ["O", 0.4904, 0.6069, 0.8469], ["Al", 0.1639, 0.4327, 0.7634], ["O", 0.6476, 0.3097, 0.9625], ["O", 0.0004, 0.4979, 0.6658], ["Al", 0.5374, 0.3046, 0.8361], ["O", 0.3707, 0.535, 0.7798], ["Al", 0.3409, 0.5887, 0.8194], ["O", 0.8479, 0.8213, 0.7124], ["O", 0.6519, 0.8354, 0.9574], ["O", 0.8786, 0.6788, 0.663], ["Al", 0.9583, 0.7322, 0.8346], ["O", 0.6636, 0.3171, 0.6633], ["O", 0.8551, 0.484, 0.8988], ["Al", 0.5387, 0.0976, 0.8843], ["Al", 0.6541, 0.6231, 0.8658], ["Al", 0.2663, 0.0412, 0.8284], ["O", 0.0365, 0.8586, 0.9053], ["Al", 0.4811, 0.9266, 0.8306], ["O", 0.3082, 0.9752, 0.916], ["Al", 0.1599, 0.0999, 0.7477], ["O", 0.8433, 0.6647, 0.9608], ["O", 0.6798, 0.0096, 0.7088], ["O", 0.1787, 0.5316, 0.7229], ["O", 0.3476, 0.8635, 0.7086], ["O", 0.4407, 0.3921, 0.7179], ["Al", 0.0576, 0.4736, 0.8361], ["O", 0.886, 0.0271, 0.9121], ["Al", 0.3491, 0.2457, 0.8942], ["Al", 0.6726, 0.1667, 0.6886], ["O", 0.171, 0.7045, 0.9053], ["Al", 0.8006, 0.4117, 0.8624], ["O", 0.5042, 0.5228, 0.9606], ["Zr", 0.8366, 0.7384, 0.7575], ["O", 0.031, 0.6879, 0.7067], ["O", 0.9113, 0.3097, 0.8494], ["O", 0.18, 0.1392, 0.9136], ["Al", 0.8493, 0.3985, 0.7508], ["O", 0.999, 0.5111, 0.9616], ["O", 0.6973, 0.5058, 0.7042], ["O", 0.3301, 0.144, 0.9627], ["O", 0.5984, 0.0142, 0.9116], ["O", 0.837, 0.1434, 0.9602], ["O", 0.1785, 0.8796, 0.6644], ["O", 0.2024, 0.2893, 0.7546], ["O", 0.5314, 0.9493, 0.7603], ["Zr", 0.9643, 0.6246, 0.93], ["O", 0.5231, 0.0091, 0.664], ["Al", 0.8456, 0.1215, 0.839], ["O", 0.5123, 0.7123, 0.7152], ["Al", 0.529, 0.3336, 0.6896], ["O", 0.3941, 0.9345, 0.8658], ["O", 0.6606, 0.0075, 0.8403], ["Al", 0.9841, 0.004, 0.8056], ["O", 0.902, 0.1207, 0.8001], ["O", 0.9534, 0.5635, 0.8386], ["O", 0.9683, 0.9726, 0.6653], ["O", 0.8322, 0.1845, 0.6647], ["O", 0.3333, 0.6978, 0.667], ["Al", 0.045, 0.1517, 0.9372], ["Al", 0.1994, 0.6861, 0.7003], ["O", 0.33, 0.6826, 0.9643], ["Zr", 0.0218, 0.3366, 0.6992], ["O", 0.9443, 0.0273, 0.8495], ["Al", 0.9156, 0.9119, 0.8843], ["O", 0.6773, 0.6896, 0.9032], ["O", 0.9808, 0.9937, 0.7614], ["O", 0.518, 0.4986, 0.6665], ["O", 0.1461, 0.4922, 0.801], ["O", 0.9218, 0.8035, 0.8015], ["O", 0.1723, 0.0856, 0.8032], ["O", 0.4229, 0.7696, 0.8078], ["O", 0.1421, 0.3061, 0.9602], ["Al", 0.561, 0.6594, 0.9335], ["O", 0.8328, 0.3587, 0.7095], ["Al", 0.5767, 0.5811, 0.7083], ["Zr", 0.3619, 0.8158, 0.9309], ["O", 0.6371, 0.2342, 0.8557], ["O", 0.1625, 0.9969, 0.7136], ["O", 0.3825, 0.4188, 0.894]]}, "structure_after_r2scan": {"lattice_angstrom": [[9.228, 5.328, 0.0], [-9.228, 5.328, 0.0], [0.0, 0.0, 43.693]], "sites_fractional": [["Si", 0.0008, 0.5, 0.6278], ["Si", 0.1698, 0.8418, 0.627], ["Si", 0.9957, 0.9975, 0.628], ["Si", 0.1657, 0.3339, 0.6294], ["Si", 0.3319, 0.6708, 0.6296], ["Si", 0.339, 0.1691, 0.6287], ["Si", 0.5047, 0.5024, 0.6296], ["Si", 0.6673, 0.836, 0.6277], ["Si", 0.5033, 0.0012, 0.6262], ["Si", 0.6662, 0.331, 0.6258], ["Si", 0.8408, 0.6695, 0.6267], ["Si", 0.8348, 0.1711, 0.627], ["C", 0.1663, 0.6698, 0.6143], ["C", 0.3378, 0.0037, 0.6128], ["C", 0.1679, 0.1665, 0.6156], ["C", 0.335, 0.5028, 0.6159], ["C", 0.4994, 0.8324, 0.6133], ["C", 0.5011, 0.3359, 0.6132], ["C", 0.6704, 0.6696, 0.6144], ["C", 0.8334, 0.003, 0.6133], ["C", 0.6681, 0.1669, 0.6119], ["C", 0.8339, 0.499, 0.613], ["C", 0.0026, 0.8372, 0.6121], ["C", 0.0022, 0.3354, 0.613], ["Si", 0.1665, 0.667, 0.5702], ["Si", 0.3341, 0.0008, 0.5696], ["Si", 0.1669, 0.1665, 0.5707], ["Si", 0.3336, 0.5006, 0.5709], ["Si", 0.4995, 0.8326, 0.5698], ["Si", 0.4997, 0.3338, 0.5699], ["Si", 0.6671, 0.667, 0.5703], ["Si", 0.8333, 0.0005, 0.5698], ["Si", 0.6669, 0.1664, 0.5691], ["Si", 0.8334, 0.4996, 0.5696], ["Si", 0.0005, 0.8342, 0.5694], ["Si", 0.0004, 0.3336, 0.5698], ["C", 0.1667, 0.5, 0.5553], ["C", 0.3333, 0.8333, 0.5553], ["C", 0.1667, 1.0, 0.5553], ["C", 0.3333, 0.3333, 0.5553], ["C", 0.5, 0.6667, 0.5553], ["C", 0.5, 0.1667, 0.5553], ["C", 0.6667, 0.5, 0.5553], ["C", 0.8333, 0.8333, 0.5553], ["C", 0.6667, 1.0, 0.5553], ["C", 0.8333, 0.3333, 0.5553], ["C", 0.0, 0.6667, 0.5553], ["C", 0.0, 0.1667, 0.5553], ["Si", 0.1667, 0.5, 0.512], ["Si", 0.3333, 0.8333, 0.512], ["Si", 0.1667, 1.0, 0.512], ["Si", 0.3333, 0.3333, 0.512], ["Si", 0.5, 0.6667, 0.512], ["Si", 0.5, 0.1667, 0.512], ["Si", 0.6667, 0.5, 0.512], ["Si", 0.8333, 0.8333, 0.512], ["Si", 0.6667, 1.0, 0.512], ["Si", 0.8333, 0.3333, 0.512], ["Si", 0.0, 0.6667, 0.512], ["Si", 0.0, 0.1667, 0.512], ["C", 0.1667, 0.6667, 0.4975], ["C", 0.3333, 0.0, 0.4975], ["C", 0.1667, 0.1667, 0.4975], ["C", 0.3333, 0.5, 0.4975], ["C", 0.5, 0.8333, 0.4975], ["C", 0.5, 0.3333, 0.4975], ["C", 0.6667, 0.6667, 0.4975], ["C", 0.8333, 0.0, 0.4975], ["C", 0.6667, 0.1667, 0.4975], ["C", 0.8333, 0.5, 0.4975], ["C", 0.0, 0.8333, 0.4975], ["C", 0.0, 0.3333, 0.4975], ["Si", 0.1667, 0.6667, 0.4543], ["Si", 0.3333, 0.0, 0.4543], ["Si", 0.1667, 0.1667, 0.4543], ["Si", 0.3333, 0.5, 0.4543], ["Si", 0.5, 0.8333, 0.4543], ["Si", 0.5, 0.3333, 0.4543], ["Si", 0.6667, 0.6667, 0.4543], ["Si", 0.8333, 0.0, 0.4543], ["Si", 0.6667, 0.1667, 0.4543], ["Si", 0.8333, 0.5, 0.4543], ["Si", 0.0, 0.8333, 0.4543], ["Si", 0.0, 0.3333, 0.4543], ["C", 1.0, 0.5, 0.44], ["C", 0.1667, 0.8333, 0.44], ["C", 0.0, 0.0, 0.44], ["C", 0.1667, 0.3333, 0.44], ["C", 0.3333, 0.6667, 0.44], ["C", 0.3333, 0.1667, 0.44], ["C", 0.5, 0.5, 0.44], ["C", 0.6667, 0.8333, 0.44], ["C", 0.5, 1.0, 0.44], ["C", 0.6667, 0.3333, 0.44], ["C", 0.8333, 0.6667, 0.44], ["C", 0.8333, 0.1667, 0.44], ["Si", 1.0, 0.5, 0.3967], ["Si", 0.1667, 0.8333, 0.3967], ["Si", 0.0, 0.0, 0.3967], ["Si", 0.1667, 0.3333, 0.3967], ["Si", 0.3333, 0.6667, 0.3967], ["Si", 0.3333, 0.1667, 0.3967], ["Si", 0.5, 0.5, 0.3967], ["Si", 0.6667, 0.8333, 0.3967], ["Si", 0.5, 1.0, 0.3967], ["Si", 0.6667, 0.3333, 0.3967], ["Si", 0.8333, 0.6667, 0.3967], ["Si", 0.8333, 0.1667, 0.3967], ["C", 0.1667, 0.6667, 0.3823], ["C", 0.3333, 0.0, 0.3823], ["C", 0.1667, 0.1667, 0.3823], ["C", 0.3333, 0.5, 0.3823], ["C", 0.5, 0.8333, 0.3823], ["C", 0.5, 0.3333, 0.3823], ["C", 0.6667, 0.6667, 0.3823], ["C", 0.8333, 0.0, 0.3823], ["C", 0.6667, 0.1667, 0.3823], ["C", 0.8333, 0.5, 0.3823], ["C", 0.0, 0.8333, 0.3823], ["C", 0.0, 0.3333, 0.3823], ["H", 0.1667, 0.6667, 0.3578], ["H", 0.3333, 0.0, 0.3578], ["H", 0.1667, 0.1667, 0.3578], ["H", 0.3333, 0.5, 0.3578], ["H", 0.5, 0.8333, 0.3578], ["H", 0.5, 0.3333, 0.3578], ["H", 0.6667, 0.6667, 0.3578], ["H", 0.8333, 0.0, 0.3578], ["H", 0.6667, 0.1667, 0.3578], ["H", 0.8333, 0.5, 0.3578], ["H", 0.0, 0.8333, 0.3578], ["H", 0.0, 0.3333, 0.3578], ["Si", 0.9975, 0.4985, 0.9992], ["Si", 0.1639, 0.8297, 0.0002], ["Si", 0.0039, 0.9975, 1.0], ["Si", 0.1602, 0.3274, 0.9973], ["Si", 0.3291, 0.6652, 0.0011], ["Si", 0.3315, 0.1635, 0.0008], ["Si", 0.4994, 0.503, 0.9972], ["Si", 0.6644, 0.8323, 0.9983], ["Si", 0.4963, 0.9978, 0.0014], ["Si", 0.6642, 0.3303, 0.9996], ["Si", 0.8326, 0.6638, 0.9982], ["Si", 0.8312, 0.1633, 0.9985], ["C", 0.1634, 0.6644, 0.0148], ["C", 0.3302, 0.9967, 0.0152], ["C", 0.1662, 0.1658, 0.0142], ["C", 0.3293, 0.4962, 0.0124], ["C", 0.5, 0.8323, 0.0141], ["C", 0.4978, 0.3345, 0.0131], ["C", 0.6665, 0.6674, 0.0126], ["C", 0.8336, 0.997, 0.0125], ["C", 0.6657, 0.1637, 0.0142], ["C", 0.8305, 0.4975, 0.0137], ["C", 0.9981, 0.8302, 0.0141], ["C", 0.9968, 0.3308, 0.013], ["Si", 0.1657, 0.6662, 0.0577], ["Si", 0.3324, 0.9991, 0.058], ["Si", 0.1668, 0.1669, 0.0574], ["Si", 0.3321, 0.4984, 0.0566], ["Si", 0.5006, 0.8333, 0.0576], ["Si", 0.4995, 0.3341, 0.0569], ["Si", 0.6668, 0.667, 0.0567], ["Si", 0.8332, 0.999, 0.0569], ["Si", 0.667, 0.1664, 0.0574], ["Si", 0.8327, 0.4995, 0.0571], ["Si", 0.9995, 0.8326, 0.0574], ["Si", 0.9993, 0.3329, 0.0568], ["C", 0.1667, 0.5, 0.0719], ["C", 0.3333, 0.8333, 0.0719], ["C", 0.1667, 1.0, 0.0719], ["C", 0.3333, 0.3333, 0.0719], ["C", 0.5, 0.6667, 0.0719], ["C", 0.5, 0.1667, 0.0719], ["C", 0.6667, 0.5, 0.0719], ["C", 0.8333, 0.8333, 0.0719], ["C", 0.6667, 1.0, 0.0719], ["C", 0.8333, 0.3333, 0.0719], ["C", 0.0, 0.6667, 0.0719], ["C", 0.0, 0.1667, 0.0719], ["Si", 0.1667, 0.5, 0.1153], ["Si", 0.3333, 0.8333, 0.1153], ["Si", 0.1667, 1.0, 0.1153], ["Si", 0.3333, 0.3333, 0.1153], ["Si", 0.5, 0.6667, 0.1153], ["Si", 0.5, 0.1667, 0.1153], ["Si", 0.6667, 0.5, 0.1153], ["Si", 0.8333, 0.8333, 0.1153], ["Si", 0.6667, 1.0, 0.1153], ["Si", 0.8333, 0.3333, 0.1153], ["Si", 0.0, 0.6667, 0.1153], ["Si", 0.0, 0.1667, 0.1153], ["C", 0.1667, 0.6667, 0.1297], ["C", 0.3333, 0.0, 0.1297], ["C", 0.1667, 0.1667, 0.1297], ["C", 0.3333, 0.5, 0.1297], ["C", 0.5, 0.8333, 0.1297], ["C", 0.5, 0.3333, 0.1297], ["C", 0.6667, 0.6667, 0.1297], ["C", 0.8333, 0.0, 0.1297], ["C", 0.6667, 0.1667, 0.1297], ["C", 0.8333, 0.5, 0.1297], ["C", 0.0, 0.8333, 0.1297], ["C", 0.0, 0.3333, 0.1297], ["Si", 0.1667, 0.6667, 0.1729], ["Si", 0.3333, 0.0, 0.1729], ["Si", 0.1667, 0.1667, 0.1729], ["Si", 0.3333, 0.5, 0.1729], ["Si", 0.5, 0.8333, 0.1729], ["Si", 0.5, 0.3333, 0.1729], ["Si", 0.6667, 0.6667, 0.1729], ["Si", 0.8333, 0.0, 0.1729], ["Si", 0.6667, 0.1667, 0.1729], ["Si", 0.8333, 0.5, 0.1729], ["Si", 0.0, 0.8333, 0.1729], ["Si", 0.0, 0.3333, 0.1729], ["C", 1.0, 0.5, 0.1872], ["C", 0.1667, 0.8333, 0.1872], ["C", 0.0, 0.0, 0.1872], ["C", 0.1667, 0.3333, 0.1872], ["C", 0.3333, 0.6667, 0.1872], ["C", 0.3333, 0.1667, 0.1872], ["C", 0.5, 0.5, 0.1872], ["C", 0.6667, 0.8333, 0.1872], ["C", 0.5, 1.0, 0.1872], ["C", 0.6667, 0.3333, 0.1872], ["C", 0.8333, 0.6667, 0.1872], ["C", 0.8333, 0.1667, 0.1872], ["Si", 1.0, 0.5, 0.2305], ["Si", 0.1667, 0.8333, 0.2305], ["Si", 0.0, 0.0, 0.2305], ["Si", 0.1667, 0.3333, 0.2305], ["Si", 0.3333, 0.6667, 0.2305], ["Si", 0.3333, 0.1667, 0.2305], ["Si", 0.5, 0.5, 0.2305], ["Si", 0.6667, 0.8333, 0.2305], ["Si", 0.5, 1.0, 0.2305], ["Si", 0.6667, 0.3333, 0.2305], ["Si", 0.8333, 0.6667, 0.2305], ["Si", 0.8333, 0.1667, 0.2305], ["C", 0.1667, 0.6667, 0.2449], ["C", 0.3333, 0.0, 0.2449], ["C", 0.1667, 0.1667, 0.2449], ["C", 0.3333, 0.5, 0.2449], ["C", 0.5, 0.8333, 0.2449], ["C", 0.5, 0.3333, 0.2449], ["C", 0.6667, 0.6667, 0.2449], ["C", 0.8333, 0.0, 0.2449], ["C", 0.6667, 0.1667, 0.2449], ["C", 0.8333, 0.5, 0.2449], ["C", 0.0, 0.8333, 0.2449], ["C", 0.0, 0.3333, 0.2449], ["H", 0.1667, 0.6667, 0.2694], ["H", 0.3333, 0.0, 0.2694], ["H", 0.1667, 0.1667, 0.2694], ["H", 0.3333, 0.5, 0.2694], ["H", 0.5, 0.8333, 0.2694], ["H", 0.5, 0.3333, 0.2694], ["H", 0.6667, 0.6667, 0.2694], ["H", 0.8333, 0.0, 0.2694], ["H", 0.6667, 0.1667, 0.2694], ["H", 0.8333, 0.5, 0.2694], ["H", 0.0, 0.8333, 0.2694], ["H", 0.0, 0.3333, 0.2694], ["Al", 0.3266, 0.0123, 0.6931], ["Zr", 0.8005, 0.0807, 0.7582], ["Zr", 0.4214, 0.3728, 0.7634], ["O", 0.6104, 0.5964, 0.7534], ["Al", 0.7333, 0.0068, 0.9343], ["O", 0.7259, 0.8585, 0.7688], ["Zr", 0.4941, 0.1088, 0.7675], ["Al", 0.169, 0.9835, 0.9384], ["Al", 0.5025, 0.8458, 0.6906], ["O", 0.1345, 0.8602, 0.8469], ["O", 0.0312, 0.0049, 0.9619], ["O", 0.936, 0.1197, 0.7163], ["O", 0.1458, 0.3295, 0.6666], ["O", 0.9684, 0.3238, 0.7533], ["O", 0.3986, 0.015, 0.8089], ["O", 0.4324, 0.6814, 0.9101], ["Al", 0.8198, 0.9591, 0.6924], ["O", 0.8659, 0.5609, 0.7611], ["O", 0.3337, 0.1455, 0.7555], ["O", 0.4863, 0.0012, 0.9632], ["O", 0.839, 0.7333, 0.8599], ["O", 0.6616, 0.847, 0.6656], ["O", 0.3665, 0.1729, 0.6665], ["O", 0.5149, 0.1615, 0.7106], ["Zr", 0.5185, 0.7461, 0.7633], ["O", 0.5222, 0.3057, 0.7956], ["Al", 0.1943, 0.8541, 0.885], ["O", 0.2267, 0.5274, 0.8551], ["Al", 0.3707, 0.5541, 0.8799], ["O", 0.3633, 0.1859, 0.8549], ["O", 0.6592, 0.4647, 0.8512], ["O", 0.7115, 0.2283, 0.7663], ["O", 0.5024, 0.2144, 0.9073], ["Al", 0.0114, 0.8406, 0.6894], ["Al", 0.8642, 0.5304, 0.6896], ["O", 0.1607, 0.8314, 0.962], ["Al", 0.4987, 0.1661, 0.946], ["O", 0.4912, 0.606, 0.8465], ["Al", 0.1563, 0.4237, 0.7635], ["O", 0.6478, 0.3097, 0.9629], ["O", 0.9963, 0.4931, 0.6661], ["Al", 0.5354, 0.2954, 0.8362], ["O", 0.3677, 0.5253, 0.7801], ["Al", 0.3357, 0.5779, 0.8194], ["O", 0.8453, 0.8166, 0.7121], ["O", 0.6539, 0.8365, 0.9579], ["O", 0.8765, 0.6748, 0.6632], ["Al", 0.9564, 0.7196, 0.8348], ["O", 0.6615, 0.3134, 0.6636], ["O", 0.8512, 0.4791, 0.8994], ["Al", 0.536, 0.0885, 0.884], ["Al", 0.6506, 0.6148, 0.8659], ["Al", 0.2593, 0.0336, 0.8296], ["O", 0.0319, 0.8533, 0.9064], ["Al", 0.4704, 0.9151, 0.83], ["O", 0.3052, 0.9695, 0.9156], ["Al", 0.152, 0.0948, 0.7442], ["O", 0.8418, 0.6632, 0.9609], ["O", 0.6726, 0.0046, 0.7087], ["O", 0.1706, 0.5241, 0.7234], ["O", 0.3455, 0.858, 0.7101], ["O", 0.4378, 0.3847, 0.7182], ["Al", 0.0523, 0.457, 0.8368], ["O", 0.8871, 0.0262, 0.9135], ["Al", 0.3573, 0.2448, 0.8947], ["Al", 0.6679, 0.1619, 0.6885], ["O", 0.1691, 0.6985, 0.9057], ["Al", 0.7976, 0.4047, 0.8631], ["O", 0.5099, 0.5282, 0.9602], ["Zr", 0.8415, 0.7378, 0.7578], ["O", 0.0286, 0.6842, 0.707], ["O", 0.9074, 0.2944, 0.8504], ["O", 0.1878, 0.1429, 0.9139], ["Al", 0.8459, 0.3953, 0.751], ["O", 0.9992, 0.51, 0.962], ["O", 0.6953, 0.4993, 0.7049], ["O", 0.3324, 0.1417, 0.9628], ["O", 0.5959, 0.0059, 0.9115], ["O", 0.8283, 0.144, 0.961], ["O", 0.1777, 0.8731, 0.6643], ["O", 0.1964, 0.2833, 0.7531], ["O", 0.5551, 0.9558, 0.7634], ["Zr", 0.963, 0.621, 0.9307], ["O", 0.5142, 0.0045, 0.6644], ["Al", 0.8347, 0.1048, 0.8397], ["O", 0.5098, 0.7071, 0.7157], ["Al", 0.5258, 0.3294, 0.6893], ["O", 0.3898, 0.9258, 0.8658], ["O", 0.649, 0.9976, 0.8395], ["Al", 0.9774, 0.9924, 0.8062], ["O", 0.8903, 0.1047, 0.8001], ["O", 0.9501, 0.5494, 0.8389], ["O", 0.9652, 0.969, 0.6653], ["O", 0.8284, 0.179, 0.6651], ["O", 0.3316, 0.6953, 0.6675], ["Al", 0.0489, 0.1493, 0.9367], ["Al", 0.1963, 0.6807, 0.7009], ["O", 0.3315, 0.684, 0.9642], ["Zr", 0.0159, 0.3268, 0.6997], ["O", 0.9185, 0.0014, 0.851], ["Al", 0.8877, 0.8846, 0.8866], ["O", 0.6918, 0.7175, 0.9019], ["O", 0.9897, 0.9768, 0.7624], ["O", 0.5177, 0.4932, 0.6669], ["O", 0.1419, 0.4797, 0.8015], ["O", 0.9164, 0.7923, 0.8026], ["O", 0.1635, 0.0907, 0.8091], ["O", 0.4134, 0.7583, 0.807], ["O", 0.1384, 0.3018, 0.9604], ["Al", 0.5694, 0.6667, 0.9334], ["O", 0.8295, 0.3523, 0.7098], ["Al", 0.5753, 0.5753, 0.7093], ["Zr", 0.3622, 0.8131, 0.9305], ["O", 0.6363, 0.2271, 0.8559], ["O", 0.1613, 0.9942, 0.7116], ["O", 0.4106, 0.426, 0.8931]]}, "definitions": "The barrier for holes is the channel's valence edge less the insulator's, and that for electrons is the insulator's conduction edge less the channel's. By our own rule, the glass's valence edge passes over one filled level for every 20 anions, which in oxides usually puts it 0.2 to 0.7 eV under the highest, and with nitrogen can put it further. Its conduction edge passes over up to as many empty levels that are spread over fewer than ten atoms.", "notes_on_the_results": {"known_limit": "Against 12 measured cases on GaN and SiC, ten of this method's conduction edges were within about 0.8 eV, as often high as low. MgO's was about 3 eV too low, and that of an oxide of Al and Ti 1.5 eV too high. So a change in the barrier for electrons between insulators was no better than predicting none. "}, "run_times": ["r²SCAN and HSE06 on the channel's crystal (8 atoms): 8 s on 16 vCPUs (Intel Xeon).", "melt, quench and vibrations of the glass with PET-MAD, 6 runs (117 atoms): 1,742 to 2,036 s each on 4 vCPUs (AMD EPYC).", "r²SCAN relaxation of the glass in the DFT code, 6 runs (117 atoms): 76 to 155 s each on 16 vCPUs (AMD EPYC).", "levels of the glass in the DFT code, once with HSE06 and twice with dielectric-dependent PBE0, 6 runs (117 atoms): 183 to 351 s each on 16 vCPUs (AMD EPYC, Intel Xeon).", "melt and quench of the insulator on the channel with PET-MAD, 10 runs (284 atoms): 899 to 1,147 s each on 16 vCPUs (AMD EPYC, Intel Xeon).", "r²SCAN relaxation of the stack in the DFT code, 10 runs (380 atoms): 129 to 370 s each on 16 vCPUs (AMD EPYC, Intel Xeon)."]}